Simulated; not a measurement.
{"formula": "Pt8In2P", "space_group": "P4/mmm", "property": "Bader charges", "method": {"name": "r²SCAN, with Bader's analysis of the density", "program": "our DFT code", "known_error": "In our tests on over 100 crystals, our DFT code's and VASP's mean charges of an element differed by 0.01 e in the median, and by about 0.3 e at most, in perchlorates, where our DFT code's match a calculation with all the electrons."}, "notes": ["Sites are numbered by element in the order of the structure's list, and are given only where an element's atoms differ by 0.05 e or more.", "A Bader charge is not an oxidation state: in a salt it's usually smaller, and in an alloy it also counts how the atoms share the space.", "Our own script averages the atoms' charges, and gives any maximum of the density on a bond between two like atoms of a non-metal or metalloid to those atoms.", "Electrons between the atoms, as in an electride, count as an atom's unless the density has a maximum there.", "The values leave out spin–orbit coupling."], "values": {"mean_charges_e": {"Pt": -0.33, "In": 1.16, "P": 0.32}, "charges_of_unlike_sites_e": {"Pt1": -0.38, "Pt2": -0.44, "Pt3": -0.25}, "mean_basin_volumes_Å3": {"Pt": 17.3, "In": 12.8, "P": 10.9}}, "structure": {"cell": {"a": 3.97, "c": 11.106}, "sites": [["Pt", "2e", 0, 0.5, 0.5], ["Pt", "2g", 0, 0, 0.3169], ["Pt", "4i", 0, 0.5, 0.1281], ["In", "2h", 0.5, 0.5, 0.316], ["P", "1a", 0, 0, 0]], "relaxed_in": "r²SCAN", "starting_structure": "a calculated one, made by putting other elements into a structure from the Materials Project or the Crystallography Open Database and relaxing it with the learned potential PET-OMat"}, "ground_state": {"method": "r²SCAN", "program": "our DFT code", "energy_above_hull_meV_per_atom": 0, "magnetic_order": "none"}, "run_times": {"this_property": ["Our DFT code, r²SCAN single point with Bader charges (11 atoms, 486 k-points): 68 s on 4 vCPUs (Intel Xeon)."]}}